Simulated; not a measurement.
{"formula": "LaInGeSe4", "space_group": "P2_1", "property": "effective masses", "method": {"name": "r²SCAN+rVV10 without spin–orbit coupling or phonons, as the bare bands' conductivity masses, averaged over each edge's carriers at 300 K", "program": "The DFT code and BoltzTraP2 26.3.1", "known_error": "In our tests against HSE06 with spin–orbit coupling, r²SCAN's mean masses were 8% off for the electrons of 12 semiconductors and 13% off for the holes of nine, which were mostly too light."}, "notes": ["A carrier's mass is the harmonic mean over directions.", "The distance to the next band is the least at one k-point, among the states within 0.1 eV of the edge.", "Spin–orbit coupling on its heavy atoms can change the masses markedly.", "Coordinates of k are in the reciprocal axes of the conventional cell.", "The remaining notes are on the crystal's structure and ground state.", "The gap in r²SCAN+rVV10 is typically 20 to 30% too narrow, by our tests."], "structure": {"cell": {"a": 6.873, "b": 7.046, "c": 8.628, "beta": 107.65}, "sites": [["La", "2a", 0.2317, 0, 0.0564], ["In", "2a", 0.2707, 0.9546, 0.5669], ["Ge", "2a", 0.2169, 0.5259, 0.8073], ["Se", "2a", 0.0089, 0.2539, 0.7678], ["Se", "2a", 0.0261, 0.2739, 0.2442], ["Se", "2a", 0.4151, 0.5683, 0.0836], ["Se", "2a", 0.4182, 0.5396, 0.6311]], "relaxed_in": "r²SCAN+rVV10", "starting_structure": "a calculated one from the Open Quantum Materials Database"}, "values": {"electron_mass_mₑ": 0.57, "electron_masses_by_direction_mₑ": {"along b": 0.42, "at 2° from [10−1]": 0.5, "at 16° from [101]": 1.1}, "electron_density_of_states_mass_mₑ": 0.6, "effective_density_of_conduction_states_at_300_K_per_cm3": 1.2e+19, "conduction_bottom_at": "zone-boundary point k = (0.5, 0, −0.5)", "distance_to_the_next_conduction_band_eV": 0.51, "hole_mass_mₑ": 0.79, "hole_masses_by_direction_mₑ": {"along [10−1]": 0.35, "at 13° from [101]": 1.3, "along b": 5.1}, "hole_density_of_states_mass_mₑ": 2.1, "effective_density_of_valence_states_at_300_K_per_cm3": 7.6e+19, "valence_top_at": "near k = (0, 0.25, 0.5)", "distance_to_the_next_valence_band_eV": 0.08}, "ground_state": {"method": "r²SCAN+rVV10", "program": "dft", "energy_above_hull_meV_per_atom": 120, "magnetic_order": "none"}, "run_times": {"this_property": ["r²SCAN+rVV10 single point with band energies, 6 runs (14 atoms, 24 k-points): from 14 s (bands at 42 k-points) to 67 s (bands at 320 k-points) on 16 vCPUs (AMD EPYC), summing to 3.8 min.", "r²SCAN+rVV10 single point with band energies (14 atoms, 24 k-points, bands at 1 k-point): 15 s on 4 vCPUs (AMD EPYC).", "BoltzTraP2, band interpolation and Boltzmann transport (14 atoms, 4 bands, 793 irreducible k-points): 17 s on 4 vCPUs (AMD EPYC).", "Together these used 63 vCPU-minutes."]}}